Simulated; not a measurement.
{"formula": "Ca3SiO5", "space_group": "R3m", "property": "second-order optical susceptibility", "method": {"name": "r²SCAN perturbation theory to third order, for the electrons at low frequency with the ions held", "program": "The DFT code, with our own scripts for the figures over directions", "known_error": "In our tests on 17 crystals with gaps over 1.5 eV in r²SCAN, a main entry was typically 15% from the one measured with infrared light and at worst 3 times it, in NaNO₂, and small entries were far rougher."}, "notes": ["The response has local fields but no excitons, and keeps r²SCAN's own gap, which is about 3.8 eV on its k-mesh, though a mesh can miss the band edges.", "d is half of χ⁽²⁾, in Voigt's notation with x along a and z along c. Symmetry, and Kleinman's at low frequency, gives the entries that aren't listed, and all change sign in the inverted crystal.", "A powder's d is Kurtz and Perry's root mean square over orientations, which ignores phase matching. The largest d is a size, without its sign.", "The remaining notes are on the crystal's structure and ground state.", "The gap in r²SCAN is typically 20 to 30% too narrow, by our tests."], "structure": {"cell": {"a": 7.119, "c": 25.142}, "sites": [["Ca", "9b", 0.1504, 0.8496, 0], ["Ca", "9b", 0.1663, 0.8337, 0.7769], ["Ca", "9b", 0.1829, 0.8171, 0.5547], ["Si", "3a", 0, 0, 0.2239], ["Si", "3a", 0, 0, 0.4379], ["Si", "3a", 0, 0, 0.6587], ["O", "3a", 0, 0, 0.059], ["O", "3a", 0, 0, 0.1595], ["O", "3a", 0, 0, 0.3721], ["O", "3a", 0, 0, 0.5928], ["O", "3a", 0, 0, 0.8294], ["O", "3a", 0, 0, 0.945], ["O", "9b", 0.1239, 0.8761, 0.6816], ["O", "9b", 0.125, 0.875, 0.4599], ["O", "9b", 0.208, 0.792, 0.9109]], "relaxed_in": "r²SCAN", "starting_structure": "a calculated one from the Materials Project"}, "values": {"powder_d_pm_per_V": 0.84, "largest_d_with_pump_and_harmonic_polarised_alike_pm_per_V": 1.17, "light_polarised_for_that_d": "along c", "d_pm_per_V": {"d33": -1.17, "d31": 0.79, "d22": 0.41}, "refractive_indices_for_light_polarised": {"across c": 1.743, "along c": 1.744}, "miller_ratio_pm_per_V": 0.099}, "measured": ["Measured: refractive index 1.723 (hatrurite, at 589 nm, in the basal plane).", "Measured: refractive index 1.716 (hexagonal, at 589 nm, along c).", "Measured: refractive index 1.722 (hexagonal, at 589 nm, in the basal plane).", "Measured: refractive index 1.718 (hatrurite, at 589 nm, along c)."], "ground_state": {"method": "r²SCAN", "program": "dft", "energy_above_hull_meV_per_atom": 52, "magnetic_order": "none"}, "notes_on_the_results": {"notes": ["Miller's ratio is the powder's d over the cube of the mean linear susceptibility. The run bounds its own numerical error at 0.04 pm/V in an entry of d.", "The remaining notes are on the crystal's structure and ground state.", "Another structure of this formula, one from the Materials Project in space group P-1, lies 36 meV per atom below the crystal."]}, "run_times": {"this_property": ["r²SCAN DFPT Raman tensors and χ⁽²⁾ with their ground state (27 atoms, 3×3×3 k-mesh, 4×4×4 k-mesh for the field's response in a reduced basis): 20 min on 16 vCPUs (Intel Xeon)."]}}